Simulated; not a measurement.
{"formula": "Na2SO3", "space_group": "P-3", "property": "relaxed structure and ground state", "method": {"name": "PBEsol", "program": "dft", "in_general": "The crystal is relaxed with density functional theory in a plane-wave PAW code, using PBEsol, a GGA functional, with spin. DFT starts from a learned potential's guess (PET-MAD or PET-OMat) where that lies near the starting structure, and from the starting structure too where the guess goes far. A few collinear magnetic orders are tried wherever a moment survives, and the relaxation keeps the starting symmetry unless such an order lowers it. All this is at 0 K, for perfectly ordered crystals, without zero-point energy, spin–orbit coupling, a Hubbard U or long-range dispersion forces."}, "values": {"volume_Å3_per_atom": 13.17, "density_g_per_cm3": 2.65, "formation_energy_eV_per_atom": -1.729, "band_gap_eV": 4.83, "least_direct_gap_eV": 5.09, "magnetic_order": "none"}, "structure": {"cell": {"a": 5.466, "c": 6.109}, "sites": [["Na", "1a", 0, 0, 0], ["Na", "1b", 0, 0, 0.5], ["Na", "2d", "1/3", "2/3", 0.1638], ["S", "2d", "1/3", "2/3", 0.6638], ["O", "6g", 0.1191, 0.3807, 0.766]], "relaxed_in": "PBEsol", "starting_structure": "a calculated one from the Materials Project", "before_relaxation": {"space_group": "P-3", "cell": {"a": 5.523, "c": 6.199}, "sites": [["Na", "1a", 0, 0, 0], ["Na", "1b", 0, 0, 0.5], ["Na", "2d", "1/3", "2/3", 0.1659], ["S", "2d", "1/3", "2/3", 0.6649], ["O", "6g", 0.1208, 0.3823, 0.7652]]}}, "notes_on_the_results": {"notes": ["Relaxed Na₂SO₃: space group P-3, 12 atoms in the primitive cell, 13.17 Å³ per atom, 2.65 g/cm³", "Neighbours: Na1 has 6 O at 2.33 Å [NaO₆ octahedron, angles 86 to 94°]. Na2 has 6 O at 2.46 Å [NaO₆ octahedron, angles 81 to 99°]. Na3 has 6 O (3 at 2.39 and 3 at 2.81 Å) and 2 S at 3.05 Å [3 more O at 3.16 Å]. S has 3 O at 1.54 Å and 2 Na at 3.05 Å. O has 1 S at 1.54 Å and 4 Na (3 at 2.33 to 2.46 and 1 at 2.81 Å). The shortest Na–Na distance is 3.05 Å.", "Formation energy: −1.729 eV per atom, from bcc Na (space group Im-3m), orthorhombic S₈ (space group Fddd) and O₂ molecules.", "Magnetism: no moments survive from a start with parallel spins.", "Band gap (PBEsol): 4.83 eV, indirect, from A to a point near k = (0.33, 0.33, 0.13). The least direct gap is 5.09 eV, at a point near k = (0.29, 0.29, 0.17). Here k is in the reciprocal axes of the conventional cell."]}, "run_times": {"this_calculation": ["PBEsol single point, 2 runs (12 atoms): 4 s (72 k-points, spin-polarised) and 14 s (294 k-points) on 4 vCPUs.", "PBEsol relaxation (12 atoms, 72 k-points, 6 steps): 5 s on 4 vCPUs (AMD EPYC).", "PBEsol single point with band energies, 2 runs (12 atoms, 72 k-points): 4 s (bands at 40 k-points) and 14 s (bands at 89 k-points) on 4 vCPUs.", "Together these used 2.7 vCPU-minutes."]}}